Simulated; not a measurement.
{"formula": "C13H14N2", "space_group": "P-1", "property": "band gap under pressure", "method": {"name": "r²SCAN+rVV10, from cells of slightly less and more volume with the shape and atoms relaxed, at 0 K", "program": "dft", "known_error": "In our tests of r²SCAN on nine mostly stiff crystals without moments, the gap's dE/d ln V was on average 1.0 eV from the measured one and its dE/dP 7 meV per GPa, though a soft crystal's error per GPa can be many times that."}, "notes": ["The remaining notes are on the crystal's structure and ground state.", "In a crystal of molecules, the gap in r²SCAN+rVV10 was typically 35 to 45% narrower than by G₀W₀ in our tests."], "caution": "Some of these results are doubtful; see the notes after them.", "values": {"gap_slope_with_pressure_meV_per_GPa": null, "gap_slope_with_log_volume_eV": null, "least_direct_gap_slope_with_log_volume_eV": null, "hydrostatic_bulk_modulus_GPa": null}, "structure": {"cell": {"a": 6.944, "b": 7.361, "c": 10.74, "alpha": 106.84, "beta": 92.35, "gamma": 93.97}, "sites": [["C", "2i", 0.0068, 0.2929, 0.1483], ["C", "2i", 0.0328, 0.2435, 0.92], ["C", "2i", 0.0771, 0.7762, 0.9792], ["C", "2i", 0.1924, 0.3808, 0.167], ["C", "2i", 0.2115, 0.8071, 0.4641], ["C", "2i", 0.2212, 0.3334, 0.948], ["C", "2i", 0.2459, 0.0176, 0.5264], ["C", "2i", 0.2678, 0.1404, 0.449], ["C", "2i", 0.28, 0.8665, 0.0065], ["C", "2i", 0.2635, 0.0943, 0.6614], ["C", "2i", 0.309, 0.3345, 0.5066], ["C", "2i", 0.3044, 0.2903, 0.7202], ["C", "2i", 0.3278, 0.4104, 0.6414], ["H", "2i", 0.0283, 0.8041, 0.1797], ["H", "2i", 0.072, 0.7181, 0.7689], ["H", "2i", 0.0795, 0.771, 0.3999], ["H", "2i", 0.1974, 0.7308, 0.5369], ["H", "2i", 0.2603, 0.4398, 0.2647], ["H", "2i", 0.2547, 0.0827, 0.3435], ["H", "2i", 0.25, 0.0009, 0.7229], ["H", "2i", 0.2805, 1.0193, 0.055], ["H", "2i", 0.3323, 0.7553, 0.4054], ["H", "2i", 0.3284, 0.4294, 0.4469], ["H", "2i", 0.3623, 0.8048, 0.0709], ["H", "2i", 0.3556, 0.8477, 0.9172], ["H", "2i", 0.3613, 0.5621, 0.6866], ["H", "2i", 0.4566, 0.462, 0.8884], ["N", "2i", 0.2999, 0.4013, 0.0711], ["N", "2i", 0.3354, 0.3675, 0.8553]], "relaxed_in": "r²SCAN+rVV10", "starting_structure": "a measured one from the Crystallography Open Database"}, "ground_state": {"method": "r²SCAN+rVV10", "program": "dft", "energy_above_hull_meV_per_atom": 135, "band_gap_eV": 3.13, "magnetic_order": "none"}, "notes_on_the_results": {"notes": ["Under pressure the structure rearranges, with atoms moving by up to 0.79 Å, so the numbers that follow may be far off, and don't count as results. With 2% less and more volume (steps of 0.02 in ln V), and the shape and atoms relaxed, the pressure changes by +0.30 and −0.15 GPa, which is a bulk modulus of 11.3 GPa. Each 1% of volume changes a by 0.25%, b by 0.43% and c by 0.34%, and the angles too. The r²SCAN+rVV10 gap changes by −22 meV when squeezed and by +56 meV when stretched. Those make no single slope. The squeezed side alone gives a dE/d ln V of 1.08 eV and the stretched side 2.79, and neither counts as a result. The least direct gap changes by −22 meV when squeezed and by +56 meV when stretched. Those make no single slope. The squeezed side alone gives a dE/d ln V of 1.08 eV and the stretched side 2.79, and neither counts as a result.", "Its elastic constants didn't settle whether the structure is mechanically stable, and these results are for it with its symmetry kept.", "The remaining notes are on the crystal's structure and ground state.", "Its volume ends 7% smaller than in the measured structure from which it began. The calculation leaves out thermal and zero-point expansion."]}, "run_times": {"this_property": ["r²SCAN+rVV10 relaxation in a fixed cell, 11 runs (58 atoms, 80 k-points): from 27 s (1 step) to 2.5 min (12 steps) on 16 vCPUs (Intel Xeon), summing to 16 min.", "r²SCAN+rVV10 single point with band energies, 3 runs (58 atoms, bands at 42 k-points): from 13 s (18 k-points) to 19 s (24 k-points) on 16 vCPUs (Intel Xeon), summing to 49 s.", "Together these used 4.6 vCPU-hours."]}}